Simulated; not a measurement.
{"formula": "FeSe", "space_group": "P4/nmm", "property": "sound speeds, the Debye temperature, and rough estimates of the thermal conductivity", "method": {"name": "Christoffel's equation for sound, starting from the crystal as relaxed in PBEsol", "program": "dft", "run_in": "PBEsol", "by_quantity": ["Debye temperature, longitudinal speed of sound, transverse speed of sound: PBEsol, from the elastic constants"], "in_general": "The elastic constants, from strained cells in the ground state's own method, give the speeds and the Debye temperature. Cahill's model gives the conductivity of a glass, and Slack's formula a rough one for the crystal, with no scattering calculated and the anharmonicity guessed from Poisson's ratio. In our test on 51 measured crystals, with r²SCAN's elastic constants, Slack's was typically off by a factor of 2.6, either way. The ground state's own program gives the stresses. Our own scripts fit the elastic constants to them, and apply the published formulas.", "caveats": ["PBEsol has no long-range dispersion forces, so any speed that rests on contacts between neutral layers, chains or molecules is unsure.", "The ground state's runs didn't search the filling of the open d or f shell, so a state of lower energy, perhaps with a gap, may have been missed."]}, "notes": ["PBEsol has no long-range dispersion forces, so any speed that rests on contacts between neutral layers, chains or molecules is unsure."], "structure": {"origin_choice": 2, "cell": {"a": 3.598, "c": 5.596}, "sites": [["Fe", "2a", 0.75, 0.25, 0], ["Se", "2c", 0.25, 0.25, 0.2553]], "relaxed_in": "PBEsol", "starting_structure": "a measured one from the Crystallography Open Database"}, "values": {"longitudinal_sound_speed_of_a_polycrystal_in_km/s": 3.12, "shear_sound_speed_of_a_polycrystal_in_km/s": 1.86, "Debye_mean_of_the_sound_speeds_in_km/s": 1.73, "highest_sound_speed_in_any_direction_in_km/s": 4.79, "lowest_sound_speed_in_any_direction_in_km/s": 1.11, "acoustic_impedance_of_a_polycrystal_in_MRayl": 19.3, "Debye_temperature_from_the_elastic_constants_in_K": 196, "least_lattice_thermal_conductivity_at_300_K_by_Cahill's_model_in_W/(m_K)": 0.53, "lattice_thermal_conductivity_at_300_K_by_Slack's_formula_in_W/(m_K)": null}, "notes_on_the_results": {"notes": ["Sound, from the elastic constants by the DFT code's PBEsol: in a polycrystal 3.12 km/s lengthwise and 1.86 in shear, from a bulk modulus of 31.4 GPa, a shear modulus of 21.5 GPa and a density of 6.18 g/cm³. Its acoustic impedance is 19.3 MRayl.", "The three waves' speeds in km/s are 4.28, 3.29 and 1.11 along a; 2.01, 1.11 and 1.11 along c. Over all directions they range from 1.11 to 4.79.", "Debye temperature: 196 K, from a mean speed of 1.73 km/s, which is over the single crystal's directions and weights the slowest waves most.", "Cahill's model gives 0.53 W/(m K) at 300 K for the conductivity that its lattice would have as a glass, which is roughly the least that it could have.", "In PBEsol it is a metal, whose electrons carry and scatter heat, so Slack's estimate is left out."]}, "run_times": {"this_calculation": ["PBEsol relaxation in a fixed cell for the elastic constants, 7 runs (8 atoms, 2,184 k-points, spin-polarised): from 47 s (3 steps) to 3.1 min (4 steps) on 16 vCPUs (AMD EPYC), summing to 15 min."]}}